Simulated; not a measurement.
{"series": "H on N's site in different crystals", "what_changes": "the host, in order of its band gap", "about": "These values are gathered from the members' own records, and the series may have further members that aren't given here. A pair of members is compared in the methods that have both. The methods disagree on it if two put it in opposite orders, each by more than any stated margin, and it's otherwise too close to tell if one is within that margin. Signs are counted likewise. A percentage is null where the mean size is within the margin. Agreement between methods doesn't show that they're right.", "quantities": [{"quantity": "the donor level, at which it stops being positive, in eV below the conduction-band bottom", "methods_and_checks": ["Each member is one guest atom in a supercell at one k-point, corrected for the cell's size, and usually by a larger cell in r²SCAN, which in narrow gaps has four. With VASP its structures were searched for in PBEsol and relaxed in r²SCAN, with rVV10 where that is named. The hybrids HSE06 and DD-RSH-CAM, in our DFT code, start mainly from those and from each other's, and r²SCAN's levels are set against HSE06's band edges, so the three aren't independent. Spin–orbit coupling is left out. Where an element has several sites, members may be on different ones. A value that isn't settled is left out, and the members' own records have further doubts. On 104 measured levels r²SCAN was 14% of the gap off on average, which passed our mark. It missed on 3d metals on a site and in Ge. On 105 measured levels HSE06 was 13% of the gap off on average, which passed our mark. It missed on 3d metals on a site, on interstitials and in Ge. On 98 measured levels DD-RSH-CAM was 16% of the gap off on average, which passed our mark. It missed on 3d metals on a site, on interstitials, in Ge, on single acceptors, on interstitial hydrogen and on 3d metals. The tests of the method as it's run here weren't blind: the calculation, and our rules for which values count, were refined after results on those cases had been seen, though nothing was fitted to them. In earlier blind tests against measurement, all three passed our mark on hydrogen and missed it on single donors, and r²SCAN passed it on 3d metals and missed it on single acceptors. A level in the gap is never negative, so the tally of signs says nothing here."], "members": [{"member": "InN (P6_3mc)", "note": "A hydrogen-like model gives it in each method.", "r²SCAN": 0.01, "HSE06": 0.0, "DD-RSH-CAM": 0.0}, {"member": "Ta3N5 (Cmcm)", "note": "A hydrogen-like model gives it in each method.", "r²SCAN": 0.0, "HSE06": 0.0, "DD-RSH-CAM": 0.0}, {"member": "GaN (P6_3mc)", "note": "It is (+2/0) in each method.", "r²SCAN": 1.04, "HSE06": 0.93, "DD-RSH-CAM": 0.92}, {"member": "YAl3N4 (Cm)", "r²SCAN": 1.15, "HSE06": 1.31, "DD-RSH-CAM": 1.4}, {"member": "InAl7N8 (Cm)", "note": "It is (+2/0) in each method.", "r²SCAN": 2.01, "HSE06": 2.06, "DD-RSH-CAM": 2.18}, {"member": "Al7BN8 (Cm)", "note": "It is (+2/0) in each method.", "r²SCAN": 2.11, "HSE06": 2.15, "DD-RSH-CAM": 2.39}, {"member": "GaAl7N8 (Cm)", "note": "It is (+2/0) in each method.", "r²SCAN": 2.29, "HSE06": 2.31, "DD-RSH-CAM": 2.44}, {"member": "ScAl7N8 (Cm)", "r²SCAN": 2.17, "HSE06": 2.29, "DD-RSH-CAM": 2.39}, {"member": "BN (P6_3/mmc)", "note": "It is (+2/0) in each method.", "r²SCAN+rVV10": 4.11, "HSE06": 4.1, "DD-RSH-CAM": 4.64}, {"member": "AlN (P6_3mc)", "note": "It is (+2/0) in each method.", "r²SCAN": 2.35, "HSE06": 2.43, "DD-RSH-CAM": 2.58}, {"member": "Si2CN4 (Aea2)", "note": "It is (+2/0) in each method.", "r²SCAN": 4.66, "HSE06": 4.64, "DD-RSH-CAM": 5.42}, {"member": "Si3N4 (P6_3/m)", "note": "It is (+2/0) in each method.", "r²SCAN": 3.66, "HSE06": 3.73, "DD-RSH-CAM": 4.13}, {"member": "BN (F-43m)", "r²SCAN": 2.19, "HSE06": 2.38, "DD-RSH-CAM": 2.6}, {"member": "Si3N4 (P31c)", "note": "It is (+2/0) in each method.", "r²SCAN": 4.4, "HSE06": 4.49, "DD-RSH-CAM": 4.93}, {"member": "Si2ON2 (Cmc2_1)", "note": "It is (+2/0) in each method.", "r²SCAN": 4.61, "HSE06": 4.61, "DD-RSH-CAM": 5.07}], "agreement": {"margin": 0.05, "all methods": {"on_each_member's_sign": {"agree": 13, "disagree": 0, "too_close_to_tell": 2}, "on_each_pair's_order": {"agree": 97, "disagree": 1, "too_close_to_tell": 7}}, "DD-RSH-CAM against HSE06": {"on_each_member's_sign": {"agree": 13, "disagree": 0, "too_close_to_tell": 2}, "on_each_pair's_order": {"agree": 99, "disagree": 0, "too_close_to_tell": 6}, "mean_difference": 0.244, "mean_absolute_difference_as_percent_of_the_mean_size": 9.8, "mean_absolute_difference_in_changes_between_members_as_percent_of_their_mean_size": 14.5}, "r²SCAN against HSE06": {"on_each_member's_sign": {"agree": 12, "disagree": 0, "too_close_to_tell": 2}, "on_each_pair's_order": {"agree": 85, "disagree": 1, "too_close_to_tell": 5}, "mean_difference": -0.0486, "mean_absolute_difference_as_percent_of_the_mean_size": 2.9, "mean_absolute_difference_in_changes_between_members_as_percent_of_their_mean_size": 5.1}}}, {"quantity": "the acceptor level, at which it turns negative, in eV above the valence-band top", "methods_and_checks": ["Each member is one guest atom in a supercell at one k-point, corrected for the cell's size, and usually by a larger cell in r²SCAN, which in narrow gaps has four. With VASP its structures were searched for in PBEsol and relaxed in r²SCAN, with rVV10 where that is named. The hybrids HSE06 and DD-RSH-CAM, in our DFT code, start mainly from those and from each other's, and r²SCAN's levels are set against HSE06's band edges, so the three aren't independent. Spin–orbit coupling is left out. Where an element has several sites, members may be on different ones. A value that isn't settled is left out, and the members' own records have further doubts. On 104 measured levels r²SCAN was 14% of the gap off on average, which passed our mark. It missed on 3d metals on a site and in Ge. On 105 measured levels HSE06 was 13% of the gap off on average, which passed our mark. It missed on 3d metals on a site, on interstitials and in Ge. On 98 measured levels DD-RSH-CAM was 16% of the gap off on average, which passed our mark. It missed on 3d metals on a site, on interstitials, in Ge, on single acceptors, on interstitial hydrogen and on 3d metals. The tests of the method as it's run here weren't blind: the calculation, and our rules for which values count, were refined after results on those cases had been seen, though nothing was fitted to them. In earlier blind tests against measurement, all three passed our mark on hydrogen and missed it on single donors, and r²SCAN passed it on 3d metals and missed it on single acceptors. A level in the gap is never negative, so the tally of signs says nothing here."], "members": [{"member": "InN (P6_3mc)", "note": "None is counted, though there may be one, in each method."}, {"member": "Ta3N5 (Cmcm)", "note": "None is counted, though there may be one, in each method."}, {"member": "GaN (P6_3mc)", "note": "None was found in each method."}, {"member": "YAl3N4 (Cm)", "note": "None was found in each method."}, {"member": "InAl7N8 (Cm)", "note": "None is counted, though there may be one, in r²SCAN and HSE06.", "DD-RSH-CAM": 5.1}, {"member": "Al7BN8 (Cm)", "r²SCAN": 4.64, "HSE06": 4.59, "DD-RSH-CAM": 5.19}, {"member": "GaAl7N8 (Cm)", "r²SCAN": 4.47, "HSE06": 4.48, "DD-RSH-CAM": 5.11}, {"member": "ScAl7N8 (Cm)", "r²SCAN": 4.16, "HSE06": 4.14, "DD-RSH-CAM": 4.7}, {"member": "BN (P6_3/mmc)", "r²SCAN+rVV10": 4.91, "HSE06": 4.99, "DD-RSH-CAM": 5.8}, {"member": "AlN (P6_3mc)", "r²SCAN": 4.86, "HSE06": 4.85, "DD-RSH-CAM": 5.51}, {"member": "Si2CN4 (Aea2)", "note": "It is (0/−2) in each method.", "r²SCAN": 4.67, "HSE06": 4.63, "DD-RSH-CAM": 5.79}, {"member": "Si3N4 (P6_3/m)", "note": "It is (0/−2) in each method.", "r²SCAN": 4.46, "HSE06": 4.37, "DD-RSH-CAM": 5.12}, {"member": "BN (F-43m)", "note": "It is (0/−2) in each method.", "r²SCAN": 4.02, "HSE06": 3.96, "DD-RSH-CAM": 4.44}, {"member": "Si3N4 (P31c)", "note": "It is (0/−2) in HSE06.", "r²SCAN": 4.26, "HSE06": 4.21, "DD-RSH-CAM": 4.94}, {"member": "Si2ON2 (Cmc2_1)", "note": "It is (0/−2) in each method.", "r²SCAN": 5.01, "HSE06": 4.93, "DD-RSH-CAM": 6.07}], "agreement": {"margin": 0.05, "all methods": {"on_each_member's_sign": {"agree": 10, "disagree": 0}, "on_each_pair's_order": {"agree": 40, "disagree": 2, "too_close_to_tell": 3}}, "HSE06 against DD-RSH-CAM": {"on_each_member's_sign": {"agree": 10, "disagree": 0}, "on_each_pair's_order": {"agree": 40, "disagree": 2, "too_close_to_tell": 3}, "mean_difference": -0.752, "mean_absolute_difference_as_percent_of_the_mean_size": 14.3, "mean_absolute_difference_in_changes_between_members_as_percent_of_their_mean_size": 41.8}, "r²SCAN against DD-RSH-CAM": {"on_each_member's_sign": {"agree": 9, "disagree": 0}, "on_each_pair's_order": {"agree": 33, "disagree": 1, "too_close_to_tell": 2}, "mean_difference": -0.702, "mean_absolute_difference_as_percent_of_the_mean_size": 13.5, "mean_absolute_difference_in_changes_between_members_as_percent_of_their_mean_size": 42.1}}}, {"quantity": "formation energy from the elements at 0 K, with the Fermi level in mid-gap, in eV", "methods_and_checks": ["The guest comes from its element at 0 K, and any atom that it replaces returns to its own, so no compound limits their chemical potentials. The Fermi level is in the middle of HSE06's gap, and each method has its own lowest charge there. The elements have r²SCAN's structures and magnetic orders in each method, but for weak moments and moves worth under 0.05 eV, and any change that r²SCAN found in a larger supercell is added in each. Unless it's noted otherwise, the r²SCAN and rev-vdW-DF2 values are VASP's, shifted by our DFT code's difference from it on single points in r²SCAN. The HSE06 value comes from the same code and supercells as its levels, with no dispersion forces. The rev-vdW-DF2 value comes from single points in VASP on r²SCAN's structures and spins, at each charge within 0.5 eV of the lowest in r²SCAN. HSE06's and rev-vdW-DF2's formation energies haven't been checked against measurements."], "members": [{"member": "InN (P6_3mc)", "r²SCAN": -0.1, "HSE06": -0.28, "rev-vdW-DF2": -0.09}, {"member": "Ta3N5 (Cmcm)", "r²SCAN": 0.55, "HSE06": 0.23, "rev-vdW-DF2": 0.78}, {"member": "GaN (P6_3mc)", "r²SCAN": 3.04, "HSE06": 2.86, "rev-vdW-DF2": 2.94}, {"member": "YAl3N4 (Cm)", "r²SCAN": 1.87, "HSE06": 1.86, "rev-vdW-DF2": 1.93}, {"member": "InAl7N8 (Cm)", "r²SCAN": 3.84, "HSE06": 3.79, "rev-vdW-DF2": 3.75}, {"member": "Al7BN8 (Cm)", "r²SCAN": 3.66, "HSE06": 3.54, "rev-vdW-DF2": 3.71}, {"member": "GaAl7N8 (Cm)", "note": "The shift of VASP's values is 0.20 eV downwards.", "r²SCAN": 4.87, "HSE06": 4.79, "rev-vdW-DF2": 4.78}, {"member": "ScAl7N8 (Cm)", "r²SCAN": 4.12, "HSE06": 4.03, "rev-vdW-DF2": 4.08}, {"member": "BN (P6_3/mmc)", "r²SCAN+rVV10": 6.77, "HSE06": 6.76, "rev-vdW-DF2": 6.4}, {"member": "AlN (P6_3mc)", "r²SCAN": 5.34, "HSE06": 5.23, "rev-vdW-DF2": 5.28}, {"member": "Si2CN4 (Aea2)", "r²SCAN": 2.32, "HSE06": 2.21, "rev-vdW-DF2": 2.25}, {"member": "Si3N4 (P6_3/m)", "r²SCAN": 5.48, "HSE06": 5.31, "rev-vdW-DF2": 5.13}, {"member": "BN (F-43m)", "r²SCAN": 7.16, "HSE06": 7.39, "rev-vdW-DF2": 7.38}, {"member": "Si3N4 (P31c)", "r²SCAN": 5.31, "HSE06": 5.14, "rev-vdW-DF2": 4.93}, {"member": "Si2ON2 (Cmc2_1)", "r²SCAN": 5.18, "HSE06": 5.04, "rev-vdW-DF2": 4.66}], "agreement": {"margin": 0.1, "all methods": {"on_each_member's_sign": {"agree": 14, "disagree": 0, "too_close_to_tell": 1}, "on_each_pair's_order": {"agree": 100, "disagree": 2, "too_close_to_tell": 3}}, "rev-vdW-DF2 against HSE06": {"on_each_member's_sign": {"agree": 14, "disagree": 0, "too_close_to_tell": 1}, "on_each_pair's_order": {"agree": 100, "disagree": 1, "too_close_to_tell": 4}, "mean_difference": 0.000667, "mean_absolute_difference_as_percent_of_the_mean_size": 4.1, "mean_absolute_difference_in_changes_between_members_as_percent_of_their_mean_size": 10.0}, "r²SCAN against HSE06": {"on_each_member's_sign": {"agree": 13, "disagree": 0, "too_close_to_tell": 1}, "on_each_pair's_order": {"agree": 88, "disagree": 0, "too_close_to_tell": 3}, "mean_difference": 0.107, "mean_absolute_difference_as_percent_of_the_mean_size": 3.8, "mean_absolute_difference_in_changes_between_members_as_percent_of_their_mean_size": 5.1}}}]}